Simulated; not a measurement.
{"formula": "RbPaBr5", "space_group": "C2/c", "property": "orbital make-up of the electronic states", "method": {"name": "r²SCAN+rVV10, with Löwdin's projections of the states", "program": "our DFT code", "known_error": "In our tests on 61 crystals, our DFT code and VASP agreed within 0.05 eV on a centre and 1 point on a share nine times in ten, but another choice of orbitals often changes a share by 10 to 60% of itself, and typically moves a centre by 0.1 eV, or by 0.3 for an early metal's d and 0.7 for a metal's p."}, "notes": ["Our DFT code projects the states on free atoms' orbitals, made orthogonal by Löwdin's method, and our own script averages over energy, so counts and shares are approximate.", "A shell's centre is the mean energy of the middle 80% of its filled states, over all its element's atoms, and its marks are the means around their 10% and 90% points. Its count includes its share of the bonds, so a formally empty shell has one too.", "Energies are from the valence-band top, and states are counted down to −12 eV, or −17 for Rb 4p, Pa 6d and Br 4p. A shell may have gaps between its marks, so its centre is a mean and needn't be a level. Weight in a distant band can pull a mark far out, and the centre too.", "In reality the 5f states of Pa are much changed by spin–orbit coupling and by correlation, which are left out, so their figures are only a rough guide.", "The shares of the highest filled and the lowest empty state are means over any states that are degenerate with them. Those within 0.3 eV can differ, since a flatter band nearby can outweigh that state.", "The rest of the states lies in shells that aren't named, such as most elements' outer s, or in no orbital, as between the atoms. Most metals' empty p shells aren't projected on, so their neighbours' counts and shares take in part of that weight.", "The d shell of Pa is wide enough to take in part of the neighbours' states, so its weight in the filled states can be too high.", "These states are calculated without spin–orbit coupling, which would split Br 4p and Rb 4p.", "The remaining notes are on the crystal's structure and ground state.", "Few compounds of Pa have been made, so a missing competing phase is likelier than usual.", "A partly filled 5f shell has several states in r²SCAN, and a calculation can end in one that is up to 0.1 eV per atom above the lowest, with another gap and another ranking of the magnetic orders.", "r²SCAN puts the filled 5f levels of protactinium too high and the empty ones too low, so the real gap may be much wider than r²SCAN's, as it was by 1.5 to 2 eV in our tests of three dioxides.", "With spin–orbit coupling a gap in r²SCAN+rVV10 is usually too narrow, so it needn't be nearer the real one than the gap without.", "r²SCAN+rVV10 can choose the wrong magnetic order, or give one to a crystal that really has none."], "caution": "The crystal's structure or ground state is in some doubt; see the notes after the results.", "values": {"filled_shells": {"Rb 4p": {"electrons_per_atom": 6.0, "centre_eV": -11.27, "lower_mark_eV": -11.3, "upper_mark_eV": -11.2}, "Pa 6d": {"electrons_per_atom": 2.2, "centre_eV": null, "lower_mark_eV": null, "upper_mark_eV": -3.0}, "Pa 5f": {"electrons_per_atom": 1.9, "centre_eV": -1.24, "lower_mark_eV": -3.4, "upper_mark_eV": 0.0}, "Br 4p": {"electrons_per_atom": 5.3, "centre_eV": -3.32, "lower_mark_eV": -4.5, "upper_mark_eV": -2.3}}, "shares_within_0.3_eV_of_the_valence_band_top_percent": {"Pa 5f": 100}, "shares_within_0.3_eV_of_the_conduction_band_bottom_percent": {"Pa 5f": 88, "Br 4p": 8, "Pa 6d": 1, "the rest": 3}, "shares_of_the_highest_filled_state_percent": {"Pa 5f": 100}, "shares_of_the_lowest_empty_state_percent": {"Pa 5f": 90, "Br 4p": 5, "Pa 6d": 2, "the rest": 3}}, "structure": {"cell": {"a": 12.444, "b": 7.704, "c": 11.69, "beta": 114.33}, "sites": [["Rb", "4e", 0, 0.5031, 0.25], ["Pa", "4a", 0, 0, 0], ["Br", "4e", 0, 0.0378, 0.25], ["Br", "8f", 0.1207, 0.3113, 0.04], ["Br", "8f", 0.2042, 0.1827, 0.6203]], "relaxed_in": "r²SCAN+rVV10", "starting_structure": "a calculated one from the Alexandria database"}, "ground_state": {"method": "r²SCAN+rVV10", "program": "our DFT code", "energy_above_hull_meV_per_atom": 59, "magnetic_order": "antiferromagnetic", "kind_of_order_is_decided_in_this_method": false}, "notes_on_the_results": {"notes": ["Part of Pa 6d lies far down, among the s bands, which pull its lower mark down to −15.6 eV, and can pull its centre too, which comes out at −5.68 eV, so neither is given as a value.", "The highest energy at which Rb 4p holds most of the states is −11.18 eV, and the next band begins 5.50 eV above that.", "The remaining notes are on the crystal's structure and ground state.", "The crystal's relaxation moved far from the starting structure.", "The ground state's moments on protactinium are the spins alone, without the orbital moments that spin–orbit coupling brings. The real moments on protactinium, and their order, may be quite different, or they may vanish.", "The magnetic order is undecided, since the lowest states are too close to rank with confidence.", "The gap depends on the order: in r²SCAN+rVV10 and on the same k-points, another state, with a net moment of 1.0 μB per formula unit, has a gap that is 0.11 eV narrower."]}, "run_times": {"this_property": ["Our DFT code, r²SCAN+rVV10 single point with density of states (14 atoms, 4×4×4 k-mesh, 9×9×9 k-mesh for the density of states, spin-polarised): 8.4 min on 16 vCPUs (Intel Xeon)."]}}